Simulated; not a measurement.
{"formula": "YSc2SnC", "space_group": "P4/mmm", "property": "plasma frequency and Fermi velocity", "method": {"name": "r²SCAN", "program": "The DFT code and BoltzTraP2 26.3.1", "known_error": "In our tests on 28 metals, its plasma frequencies missed the measured ones by 13% in the median and were mostly too high, most of all in the magnets Fe and FeSn, at 1.7 and 2.6 times the measured."}, "notes": ["BoltzTraP2 interpolated the bands from 196 irreducible k-points. The sums over the Fermi surface are at 300 K, without spin–orbit coupling. The plasma frequency is Drude's, unscreened. All electrons are taken to have one mean free path λ, which isn't calculated. Correlations that make electrons heavier are left out."], "structure": {"cell": {"a": 4.565, "c": 4.841}, "sites": [["Y", "1a", 0, 0, 0], ["Sc", "2e", 0, 0.5, 0.5], ["Sn", "1c", 0.5, 0.5, 0], ["C", "1b", 0, 0, 0.5]], "relaxed_in": "r²SCAN", "starting_structure": "a calculated one from the Alexandria database"}, "values": {"plasma_frequency_eV": 2.96, "rms_fermi_velocity_1e5_m_per_s": 3.68, "resistivity_times_mean_free_path_1e-16_ohm_m2": 21.1, "lowest_plasma_frequency_eV": 2.94, "highest_plasma_frequency_eV": 2.97, "resistivity_times_mean_free_path_along_best_axis_1e-16_ohm_m2": 20.6, "resistivity_times_mean_free_path_along_worst_axis_1e-16_ohm_m2": 22.1}, "ground_state": {"method": "r²SCAN", "program": "dft", "energy_above_hull_meV_per_atom": 26, "magnetic_order": "none"}, "notes_on_the_results": {"notes": ["The plasma frequency is 2.97 eV in the ab plane and 2.94 along c, with a root mean square of 2.96. On their own k-mesh, these sums have 0.50 states per eV and atom at the Fermi level.", "The resistivity times λ is 20.6 × 10⁻¹⁶ Ω m² in the ab plane and 22.1 along c, with a harmonic mean of 21.1."]}, "run_times": {"this_property": ["r²SCAN single point with band energies, 3 runs (5 atoms, 432 k-points): from 12 s (bands at 80 k-points) to 15 s (bands at 320 k-points) on 4 vCPUs (AMD EPYC), summing to 41 s.", "BoltzTraP2, band interpolation and Boltzmann transport, 2 runs (5 atoms, 3 bands): 3 s (80 irreducible k-points) and 3 s (196 irreducible k-points) on 4 vCPUs (AMD EPYC).", "Together these used 3.1 vCPU-minutes."]}}